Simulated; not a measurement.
{"formula": "Cs3Sb2(NO3)3F6", "space_group": "C2/c", "property": "spin–orbit splittings at the band edges", "method": {"name": "r²SCAN with spin–orbit coupling", "program": "dft", "known_error": "In our tests on 11 semiconductors with no atom heavier than tellurium, r²SCAN's split-off energies were typically 5% under the measured ones (in Carrier and Wei, arXiv:cond-mat/0403409), while its gaps are usually too narrow, and its spin splittings have had only one test against measurement (Sakano et al., arXiv:1205.3005)."}, "notes": ["The bands, and so the gap, were made self-consistent with spin–orbit coupling, with no atom moved.", "The crystal has an inversion, which with time reversal keeps every level twofold, so no band's spins are split.", "Coordinates of k are in the reciprocal axes of the conventional cell.", "The remaining notes are on the crystal's structure and ground state.", "The gap in r²SCAN is typically 20 to 30% too narrow, by our tests."], "values": {"r²SCAN_gap_without_the_coupling_eV": 3.68, "r²SCAN_gap_with_the_coupling_eV": 3.67, "valence_top_at": "Γ", "conduction_bottom_at": "zone-boundary point k = (0.5, 0.5, 0)", "valence_spin_splitting_meV": 0, "valence_spin_splitting_coefficient_α_eV_Å": 0, "conduction_spin_splitting_meV": 0, "conduction_spin_splitting_coefficient_α_eV_Å": 0}, "structure": {"cell": {"a": 22.103, "b": 7.617, "c": 9.897, "beta": 90.56}, "sites": [["Cs", "4a", 0, 0, 0], ["Cs", "8f", 0.1868, 0.1312, 0.3442], ["Sb", "8f", 0.1145, 0.3529, 0.7201], ["N", "4e", 0, 0.3868, 0.25], ["N", "8f", 0.1872, 0.3676, 0.9941], ["O", "4e", 0, 0.5556, 0.25], ["O", "8f", 0.0439, 0.3082, 0.2016], ["O", "8f", 0.1525, 0.2444, 0.9575], ["O", "8f", 0.1928, 0.4031, 0.1173], ["O", "8f", 0.2149, 0.4545, 0.9079], ["F", "8f", 0.073, 0.1281, 0.7496], ["F", "8f", 0.0892, 0.3351, 0.5296], ["F", "8f", 0.1833, 0.2078, 0.6625]], "relaxed_in": "r²SCAN", "starting_structure": "a measured one from the Crystallography Open Database"}, "ground_state": {"method": "r²SCAN", "program": "dft", "energy_above_hull_meV_per_atom": 87, "magnetic_order": "none"}, "notes_on_the_results": {"notes": ["Without the coupling, neither edge is a threefold level that lies clear of the other bands, so no split-off energy is given."]}, "run_times": {"this_property": ["r²SCAN+SOC single point with band energies (46 atoms, 15 k-points, with a search for the band edges over many further k-points): 57 s on 16 vCPUs (AMD EPYC)."]}}